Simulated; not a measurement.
{"formula": "C12H16Br2N4NiO4", "space_group": "P2_1/c", "property": "effective masses", "method": {"name": "r²SCAN+rVV10 without spin–orbit coupling or phonons, as the bare bands' conductivity masses, averaged over each edge's carriers at 300 K", "program": "The DFT code and BoltzTraP2 26.3.1"}, "notes": ["A carrier's mass is the harmonic mean over directions.", "The distance to the next band is the least at one k-point, among the states within 0.1 eV of the edge.", "A density-of-states mass is that of one band with both spins which would hold as many carriers.", "The moments are held in their order, which a real crystal may have lost at 300 K. Another order, even of nearly the same energy, can halve or double a heavy mass.", "Values are capped at 50 mₑ. A heavier mass is only rough, and the interpolation's noise can make it far too light.", "Coordinates of k are in the reciprocal axes of the conventional cell.", "The remaining notes are on the crystal's structure and ground state.", "Without a U, the gap in r²SCAN+rVV10 of a compound with moments on an open d shell can be several times too narrow.", "r²SCAN+rVV10 can choose the wrong magnetic order, or give one to a crystal that really has none."], "caution": "Some of these results are doubtful; see the notes after them.", "structure": {"cell": {"a": 6.303, "b": 10.148, "c": 13.466, "beta": 111.08}, "sites": [["N", "4e", 0.2117, 0.1448, 0.0772], ["N", "4e", 0.2634, 0.6351, 0.9991], ["H", "4e", 0.0011, -0.0052, 0.8001], ["H", "4e", 0.1066, 0.1305, 0.853], ["H", "4e", 0.1374, 0.0401, 0.6364], ["H", "4e", 0.2058, 0.5526, 0.9546], ["H", "4e", 0.2542, 0.7255, 0.2723], ["H", "4e", 0.4317, 0.6396, 0.0458], ["H", "4e", 0.4468, 0.5613, 0.7649], ["H", "4e", 0.488, 0.5409, 0.3793], ["Ni", "2a", 0, 0, 0], ["C", "4e", 0.1073, 0.2404, 0.5789], ["C", "4e", 0.1395, 0.7428, 0.9894], ["C", "4e", 0.2241, 0.1322, 0.6355], ["C", "4e", 0.4356, 0.1344, 0.1281], ["C", "4e", 0.4357, 0.7382, 0.3137], ["C", "4e", 0.4564, 0.144, 0.6907], ["O", "4e", 0.0938, 0.0369, 0.8673], ["O", "4e", 0.2223, 0.6532, 0.5378], ["Br", "4e", 0.1717, 0.1396, 0.3444]], "relaxed_in": "r²SCAN+rVV10", "starting_structure": "a measured one from the Crystallography Open Database"}, "values": {"electron_mass_mₑ": 4.1, "electron_masses_by_direction_mₑ": {"along b": 2.2, "along a": 3.6, "normal to the ab plane": "over 50"}, "electron_density_of_states_mass_mₑ": 5.4, "effective_density_of_conduction_states_at_300_K_per_cm3": 3.1e+20, "conduction_bottom_at": "zone-boundary point k = (0.5, 0.5, 0)", "distance_to_the_next_conduction_band_of_its_spin_eV": 0.0, "distance_to_the_conduction_bottom_of_the_other_spin_eV": 0.01, "hole_mass_mₑ": "over 50", "hole_masses_by_direction_mₑ": {"at 8° from a": "over 50", "along b": "over 50", "at 8° from the normal to the ab plane": "over 50"}, "hole_density_of_states_mass_mₑ": 15, "effective_density_of_valence_states_at_300_K_per_cm3": 1.5e+21, "valence_top_at": "zone-boundary point k = (0, 0.5, 0)", "distance_to_the_next_valence_band_of_its_spin_eV": 0.0, "distance_to_the_valence_top_of_the_other_spin_eV": 0.42}, "ground_state": {"method": "r²SCAN+rVV10", "program": "dft", "energy_above_hull_meV_per_atom": 144, "magnetic_order": "ferromagnetic", "kind_of_order_is_decided_in_this_method": false}, "notes_on_the_results": {"notes": ["Electrons, whose edge lies at the zone-boundary point k = (0.5, 0.5, 0): 2.20 mₑ along b, 3.61 along a and 120 normal to the ab plane, with a harmonic mean of 4.05. Their density-of-states mass, that of one band with both spins which would hold as many carriers as all their valleys do, is 5.37 mₑ. Two bands of one spin meet at the edge, to within 5 meV. The other spin's edge lies about 0.01 eV higher.", "Holes, whose edge lies at the zone-boundary point k = (0, 0.5, 0): 88 mₑ at 8° from a, 270 along b and 360 at 8° from the normal to the ab plane, with a harmonic mean of 170. Their density-of-states mass, that of one band with both spins which would hold as many carriers as all their valleys do, is 15.3 mₑ. Two bands of one spin meet at the edge, to within 5 meV. The other spin's edge lies about 0.42 eV lower.", "HSE06 puts the valence top near k = (0.17, 0, −0.5), so the holes' masses may differ from these.", "The gap of these bands, 2.33 eV, is well under HSE06's, 3.94, but HSE06 can overstate the gaps of such compounds, so either may be the nearer.", "The remaining notes are on the crystal's structure and ground state.", "Its volume ends 6% smaller than in the measured structure from which it began. The calculation leaves out thermal and zero-point expansion.", "The magnetic order is undecided, since the lowest states are too close to rank with confidence."], "on_the_method": {"known_error": "We have no test on magnets or on crystals of molecules or on bands as narrow as its electrons' and holes', whose masses depend strongly on the functional, and whose real carriers often hop as small polarons."}}, "run_times": {"this_property": ["r²SCAN+rVV10 single point with band energies, 6 runs (78 atoms, 48 k-points, spin-polarised): from 18 s (bands at 2 k-points) to 2.3 min (bands at 320 k-points) on 16 vCPUs, summing to 8.7 min.", "BoltzTraP2, band interpolation and Boltzmann transport (78 atoms, 12 bands, 282 irreducible k-points): 4 s on 4 vCPUs (AMD EPYC).", "Together these used 2.3 vCPU-hours."]}}